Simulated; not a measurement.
{"property": "binding energies and charge levels of a defect pair", "host": "bulk 2H-WSe₂", "formula": "WSe2", "space_group": "P6_3/mmc", "defect": "Nb on a site of W next to O on a site of Se", "symbol": "Nb_W–O_Se", "method": "The defects' values and the gaps are calculated by DFT, and not measured. The main ones are the hybrid HSE06's, with r²SCAN's beside them where those were obtained. The program is the DFT code, a plane-wave PAW code, at 420 eV, with one mean-value k-point in each supercell. In every functional the cell is held at the measured lattice, and the host's sites and the distances between them are r²SCAN's. At each charge r²SCAN relaxed many starts in the small cell (sites, bonds made or broken, spins and random moves), and the best of those in the main cell. HSE06 then relaxed the best few at the charges that might be stable, with further starts where a carrier might settle on one atom. Charged cells have Kumagai and Oba's correction (Phys. Rev. B 89, 195205), by our own code, with the static permittivity. Band edges are the perfect crystal's in the same functional, a hybrid's from a coarse mesh plus r²SCAN's change to a fine one, and they aren't shifted to the measured gap. As a check of the size, r²SCAN's lowest structures were relaxed again in the large cell. There is no spin–orbit coupling, dispersion term or vibrational energy. Each run's spin is collinear and fixed. Open shells with no net spin were tried only on dangling bonds in a covalent crystal, or where some moments had turned over by themselves. Holes on separate anions were mostly tried only with parallel spins, so their net spin is undecided.", "known_error": "Against 60 measured levels of pairs, most of them in Si and none a deep one in an oxide, this method's HSE06 missed by 0.09 eV on average and by at most 0.42, so close levels or spins may be in the wrong order, and 14 of the 60 came out metastable or at or beyond a band's edge. Against 18 measured binding energies HSE06 missed by 0.21 eV on average and by at most 0.74, nearly always binding too strongly. Other functionals' values weren't checked against measurements. Levels in wide-gap oxides and nitrides are probably less sure, since they move with the share of exact exchange. The large cell moved about 95% of r²SCAN's levels and bindings by 0.09 eV or less, though it tends to move a layered host's further. Searching 61 defects again, with three times the random moves, found a lower state in HSE06 for 5 of them, by 0.2 to 0.5 eV, and at 7 of 183 stable charges.", "definitions": "The two parts are nearest neighbours of their kinds of site, and an interstitial lies beside its partner or on an atom beside it. A binding energy is the separate parts' energy less the pair's, so it's positive where they attract. At a fixed charge the parts share it in the cheapest way that their counted states allow, which may leave a hole (h⁺) or an electron (e⁻) to the crystal. At a given Fermi level each has its own stable charge, and electrons come and go at that level. A neutral defect is the lowest of its neutral state and its charged ones with their carriers given to the crystal, at the band's edge or self-trapped. Each charge has the lowest sites, shape and spin that were found for it, so a level may join states on unlike sites. Levels are thermodynamic. Stable charges, structures and unlabelled values are HSE06's. A level at or just beyond an edge is of a localised state, and may lie inside the real gap, above all where HSE06's is too narrow. Another functional's values are for the same charges, from its own valence band, and may lie outside its own gap. They're left out where no such state was obtained in it, or its lowest isn't counted. A state isn't counted if a carrier has over 30% of its weight spread on the far half of the atoms, so shallow, hydrogen-like levels are missing, and such a donor or acceptor shows as charged across the gap. Nor is one in which the host breaks down at an extreme charge, by joining its anions with more holes than the parts bring or by further atoms leaving their sites, though most that have a milder charge's shape do count, as do most pairs with v_O at +2. Such states weren't searched in full. A state's energy is its cell's less the perfect cell's, with its electrons exchanged at the valence band's top and no reservoir for its atoms. Its nearest atoms are in Å from its middle. An atom's moment is the spin in its share of the cell, which can be a neighbour's dangling bond's. A small v is a vacancy.", "notes_with_values_in_HSE06_unless_they_name_another_method": ["Some of these results are doubtful; see the notes after them."], "band_gap_eV": {"HSE06": 1.45, "r2SCAN": 1.1}, "binding_energies": {"at_fixed_charge": [{"reaction": "Nb_W(-1) + O_Se(0) + h⁺ → Nb_W–O_Se(0)", "binding_eV": {"HSE06": 0.34}}, {"reaction": "Nb_W(-1) + O_Se(0) → Nb_W–O_Se(-1)", "binding_eV": {"HSE06": 0.2, "r2SCAN": 0.19, "r2SCAN_in_the_large_cell": 0.18}}], "by_fermi_level_in_HSE06": [{"fermi_level": "the valence band's top", "reaction": "Nb_W(-1) + O_Se(0) → Nb_W–O_Se(0) + e⁻", "binding_eV": {"HSE06": 0.34}}, {"fermi_level": "mid-gap", "reaction": "Nb_W(-1) + O_Se(0) → Nb_W–O_Se(-1)", "binding_eV": {"HSE06": 0.2}}, {"fermi_level": "the conduction band's bottom", "reaction": "Nb_W(-1) + O_Se(0) → Nb_W–O_Se(-1)", "binding_eV": {"HSE06": 0.2}}], "between_neutral_defects_in_HSE06": {"binding_eV": {"HSE06": 0.34}, "with_their_carriers_in_the_crystal": ["Nb_W(-1)"]}}, "stable_charges_in_HSE06": [0, -1], "charge_transition_levels": [{"transition": "(0/-1)", "above_valence_band_eV": {"HSE06": 0.14}, "below_conduction_band_in_HSE06_eV": 1.31}], "parts_alone": {"Nb_W": {"stable_charges_in_HSE06": [-1], "charge_transition_levels": []}, "O_Se": {"stable_charges_in_HSE06": [0], "charge_transition_levels": []}}, "states": [{"method": "HSE06", "charge": 0, "stable_for_fermi_levels_eV": [0.0, 0.14], "net_spin_μB": 1, "structure": "One Nb lies on a 6-fold site of W, with 1 O at 2.08 Å, 5 Se at 2.56 to 2.57 Å and 4 W at 3.10 to 3.28 Å. One O lies 0.70 Å from a 3-fold site of Se, with 2 W at 2.04 Å and 1 Nb at 2.08 Å. Those two atoms are 2.08 Å apart. No atom near it has a moment of 0.1 μB.", "energy_eV": {"HSE06": 10734.709}, "of_which_Kumagai_Oba_correction_eV": 0, "nearest_atoms": ["Nb -0.79 -0.46 -0.50", "O 0.79 0.46 0.50", "W 2.31 -0.45 -0.53", "W 0.76 2.22 -0.53", "Se -2.55 0.43 -2.13", "Se -0.90 -2.42 -2.13", "Se 0.77 0.45 -2.32", "Se -2.51 0.44 1.19", "Se -0.87 -2.39 1.19", "Se 3.96 0.43 1.17", "Se 2.35 3.21 1.17", "Se 2.35 -2.34 1.17", "Se -0.85 3.20 1.17", "W -2.54 2.32 -0.47", "W 0.74 -3.36 -0.47", "W -2.54 -3.37 -0.46", "W -4.18 -0.51 -0.45"]}, {"method": "HSE06", "charge": -1, "stable_for_fermi_levels_eV": [0.14, 1.45], "net_spin_μB": 0, "structure": "One O lies 0.69 Å from a 3-fold site of Se, with 2 W at 2.05 Å and 1 Nb at 2.09 Å. One Nb lies on a 6-fold site of W, with 1 O at 2.09 Å, 5 Se at 2.56 to 2.57 Å and 4 W at 3.10 to 3.28 Å. Those two atoms are 2.09 Å apart.", "energy_eV": {"HSE06": 10734.849}, "of_which_Kumagai_Oba_correction_eV": 0.236, "nearest_atoms": ["O 0.79 0.46 0.51", "Nb -0.79 -0.46 -0.51", "W 2.31 -0.45 -0.53", "W 0.77 2.22 -0.53", "Se -0.90 -2.42 -2.14", "Se -2.55 0.43 -2.14", "Se 0.77 0.45 -2.32", "Se -2.50 0.44 1.19", "Se -0.87 -2.38 1.19", "Se 3.96 0.43 1.17", "Se 2.35 3.21 1.17", "Se 2.35 -2.34 1.16", "Se -0.85 3.21 1.16", "W 0.75 -3.35 -0.48", "W -2.53 2.32 -0.48", "W -2.54 -3.35 -0.46", "W -4.17 -0.52 -0.46"]}], "search": {"charges_tried": [-3, -2, -1, 0, 1], "r2SCAN_relaxations_in_the_small_cell": 208, "r2SCAN_relaxations_in_the_main_cell": 5, "HSE06_relaxations": 2}, "host_crystal": {"lattice": "measured (Schutte et al., Journal of Solid State Chemistry, 1987, doi:10.1016/0022-4596(87)90057-0), with the atoms relaxed in r²SCAN", "primitive_cell_Å": ["3.2820 0.0000 0.0000", "-1.6410 2.8423 0.0000", "0.0000 0.0000 12.9600"], "atoms_Å": ["W 0.0000 1.8949 3.2400", "W 1.6410 0.9474 9.7200", "Se 0.0000 1.8949 8.0526", "Se 1.6410 0.9474 4.9074", "Se 1.6410 0.9474 1.5726", "Se 0.0000 1.8949 11.3874"], "static_permittivity_in_r2SCAN_xx_yy_zz": [14.7, 14.7, 6.8], "supercells": {"small": {"atoms": 72, "nearest_image_Å": 11.4}, "main": {"atoms": 120, "nearest_image_Å": 13.1, "matrix": [[0, -4, 0], [1, 0, 1], [-5, -3, 0]], "k_point": [0.23, 0.27, 0.25]}, "large": {"atoms": 240, "nearest_image_Å": 18.3}}}, "notes_on_the_results": {"notes_with_values_in_HSE06_unless_they_name_another_method": ["Nb_W(0) has a state whose carrier is too diffuse for this cell (33% of it is on the far half of the atoms), which isn't counted. As the cell gives it, it would be stable by up to 0.08 eV, so a level near that band may be missing."]}, "run_times": ["search of many r²SCAN relaxations, four at a time, in the small cell, 8 runs (72 atoms): 1,585 to 2,670 s each on 16 vCPUs (AMD EPYC).", "r²SCAN relaxation, in the main cell, 12 runs: 88 to 246 s each on 8 vCPUs (AMD EPYC, Intel Xeon).", "HSE06 band edges, in the primitive cell (6 atoms): 15 s on 32 vCPUs (AMD EPYC).", "r²SCAN band edges, in the primitive cell, 2 runs (6 atoms): 6 to 10 s each on 32 vCPUs (AMD EPYC).", "HSE06 relaxation, in the main cell, 3 runs: 8 to 17 s each on one H100.", "r²SCAN relaxation, in the large cell, 3 runs: 6 to 12 s each on one H100."]}